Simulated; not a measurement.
{"formula": "Ca4CoNi2C5", "space_group": "C2/m", "property": "orbital make-up of the electronic states", "method": {"name": "r²SCAN, with Löwdin's projections of the states", "program": "our DFT code", "known_error": "In our tests on 61 crystals, our DFT code and VASP agreed within 0.05 eV on a centre and 1 point on a share nine times in ten, but another choice of orbitals often changes a share by 10 to 60% of itself, and typically moves a centre by 0.1 eV, or by 0.3 for an early metal's d and 0.7 for a metal's p."}, "notes": ["Our DFT code projects the states on free atoms' orbitals, made orthogonal by Löwdin's method, and our own script averages over energy, so counts and shares are approximate.", "A shell's centre is the mean energy of the middle 80% of its filled states, over all its element's atoms, and its marks are the means around their 10% and 90% points. Its count includes its share of the bonds, so a formally empty shell has one too.", "Energies are from the valence-band top, and states are counted down to −12 eV, or −17 for C 2p. A shell may have gaps between its marks, so its centre is a mean and needn't be a level. Weight in a distant band can pull a mark far out, and the centre too.", "The shares of the highest filled and the lowest empty state are means over any states that are degenerate with them. Those within 0.3 eV can differ, since a flatter band nearby can outweigh that state.", "The rest of the states lies in shells that aren't named, such as most elements' outer s, or in no orbital, as between the atoms. Most metals' empty p shells aren't projected on, so their neighbours' counts and shares take in part of that weight.", "The empty d shell of Ca is projected on for the shares, and not for the counts.", "The d shell of Ca is wide enough to take in part of the neighbours' states, so its weight in the filled states can be too high.", "The remaining notes are on the crystal's structure and ground state.", "r²SCAN puts the magnetic metals Cr, Fe and Co too low in energy beside many of their compounds, so one that has been made can seem unstable, most of all where that element is among its competing phases.", "In an intermetallic compound, boride, carbide or silicide of a transition metal, the gap in r²SCAN can be too wide as well as too narrow.", "r²SCAN can choose the wrong magnetic order, or give one to a crystal that really has none."], "values": {"filled_shells": {"Co 3d": {"electrons_per_atom": 7.7, "centre_eV": -2.01, "lower_mark_eV": -4.3, "upper_mark_eV": -0.4}, "Ni 3d": {"electrons_per_atom": 8.8, "centre_eV": -2.06, "lower_mark_eV": -4.2, "upper_mark_eV": -1.1}, "C 2p": {"electrons_per_atom": 3.5, "centre_eV": -4.6, "lower_mark_eV": -8.6, "upper_mark_eV": -1.6}}, "shares_within_0.3_eV_of_the_valence_band_top_percent": {"Co 3d": 37, "Ni 3d": 17, "C 2p": 17, "Ca 3d": 15, "the rest": 14}, "shares_within_0.3_eV_of_the_conduction_band_bottom_percent": {"Ca 3d": 32, "Co 3d": 27, "C 2p": 17, "Ni 3d": 10, "the rest": 15}, "shares_of_the_highest_filled_state_percent": {"Co 3d": 41, "Ca 3d": 23, "C 2p": 16, "Ni 3d": 5, "the rest": 15}, "shares_of_the_lowest_empty_state_percent": {"Ca 3d": 34, "C 2p": 21, "Co 3d": 17, "Ni 3d": 8, "the rest": 20}}, "structure": {"cell": {"a": 11.069, "b": 3.768, "c": 9.736, "beta": 112.78}, "sites": [["Ca", "4i", 0.0999, 0, 0.3977], ["Ca", "4i", 0.2542, 0, 0.8361], ["Co", "2a", 0, 0, 0], ["Ni", "4i", 0.4581, 0, 0.1632], ["C", "2b", 0, 0.5, 0], ["C", "4i", 0.3269, 0, 0.3883], ["C", "4i", 0.3977, 0, 0.3094]], "relaxed_in": "r²SCAN", "starting_structure": "a calculated one, made by putting other elements into a structure from the Materials Project or the Crystallography Open Database and relaxing it with the learned potential PET-OMat"}, "ground_state": {"method": "r²SCAN", "program": "our DFT code", "energy_above_hull_meV_per_atom": 12, "magnetic_order": "antiferromagnetic"}, "run_times": {"this_property": ["Our DFT code, r²SCAN single point with density of states, 2 runs (24 atoms, 120 k-points, 560-point k-mesh for the density of states, spin-polarised): 3.1 to 3.8 min each on 16 vCPUs (AMD EPYC).", "Of these, the runs added for the analysis of the shells (methods run: r²SCAN) used 50 vCPU-minutes.", "Of these, the runs added for the analysis of the band edges (methods run: r²SCAN) used 61 vCPU-minutes.", "A calculation may also rest on runs that weren't added for it."]}}